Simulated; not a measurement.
{"formula": "SrTaS3", "space_group": "Pnma", "property": "Bader charges", "method": {"name": "r²SCAN, with Bader's analysis of the density", "program": "our DFT code", "known_error": "In our tests on over 100 crystals, our DFT code's and VASP's mean charges of an element differed by 0.01 e in the median, and by about 0.3 e at most, in perchlorates, where our DFT code's match a calculation with all the electrons."}, "notes": ["Sites are numbered by element in the order of the structure's list, and are given only where an element's atoms differ by 0.05 e or more.", "A Bader charge is not an oxidation state: in a salt it's usually smaller, and in an alloy it also counts how the atoms share the space.", "Our own script averages the atoms' charges, and gives any maximum of the density on a bond between two like atoms of a non-metal or metalloid to those atoms.", "Electrons between the atoms, as in an electride, count as an atom's unless the density has a maximum there.", "The values leave out spin–orbit coupling.", "The remaining notes are on the crystal's structure and ground state.", "r²SCAN can give a metal moments that are too large, or that the real one lacks, and can choose the wrong order."], "values": {"mean_charges_e": {"Sr": 1.54, "Ta": 2.03, "S": -1.19}, "charges_of_unlike_sites_e": {"S1": -1.22, "S2": -1.19, "S3": -1.16}, "mean_basin_volumes_Å3": {"Sr": 17.8, "Ta": 12.7, "S": 25.2}}, "structure": {"cell": {"a": 8.369, "b": 3.661, "c": 13.865}, "sites": [["Sr", "4c", 0.0672, 0.25, 0.1724], ["Ta", "4c", 0.3457, 0.25, 0.9451], ["S", "4c", 0.2156, 0.25, 0.7905], ["S", "4c", 0.3317, 0.25, 0.5059], ["S", "4c", 0.4694, 0.25, 0.1085]], "relaxed_in": "r²SCAN", "starting_structure": "a calculated one from the Alexandria database"}, "ground_state": {"method": "r²SCAN", "program": "our DFT code", "energy_above_hull_meV_per_atom": 104, "magnetic_order": "antiferromagnetic"}, "run_times": {"this_property": ["Our DFT code, r²SCAN single point with Bader charges (20 atoms, 210 k-points, spin-polarised): 46 s on 16 vCPUs (AMD EPYC)."]}}